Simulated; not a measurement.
{"formula": "La3BeSbS7", "space_group": "P6_3", "property": "orbital make-up of the electronic states", "method": {"name": "r²SCAN, with Löwdin's projections of the states", "program": "our DFT code", "known_error": "In our tests on 61 crystals, our DFT code and VASP agreed within 0.05 eV on a centre and 1 point on a share nine times in ten, but another choice of orbitals often changes a share by 10 to 60% of itself, and typically moves a centre by 0.1 eV, or by 0.3 for an early metal's d and 0.7 for a metal's p."}, "notes": ["Our DFT code projects the states on free atoms' orbitals, made orthogonal by Löwdin's method, and our own script averages over energy, so counts and shares are approximate.", "A shell's centre is the mean energy of the middle 80% of its filled states, over all its element's atoms, and its marks are the means around their 10% and 90% points. Its count includes its share of the bonds, so a formally empty shell has one too.", "Energies are from the valence-band top, and states are counted down to −12 eV, or −17 for La 5d, Sb 5s, Sb 5p and S 3p. A shell may have gaps between its marks, so its centre is a mean and needn't be a level. Weight in a distant band can pull a mark far out, and the centre too.", "The shares of the highest filled and the lowest empty state are means over any states that are degenerate with them. Those within 0.3 eV can differ, since a flatter band nearby can outweigh that state.", "The rest of the states lies in shells that aren't named, such as most elements' outer s, or in no orbital, as between the atoms. Most metals' empty p shells aren't projected on, so their neighbours' counts and shares take in part of that weight.", "The d shell of La is wide enough to take in part of the neighbours' states, so its weight in the filled states can be too high.", "The f shell of La is empty in the free atom, so its count is mixed in from other states, and its weight in the filled states depends much on the projection.", "r²SCAN puts the empty f levels of La too low, so their share of the lowest empty states can be too high.", "These states are calculated without spin–orbit coupling, which would split Sb 5p.", "The remaining notes are on the crystal's structure and ground state.", "The gap in r²SCAN is typically 20 to 30% too narrow, by our tests."], "structure": {"cell": {"a": 10.232, "c": 6.36}, "sites": [["La", "6c", 0.143, 0.3977, 0], ["Be", "2b", "1/3", "2/3", 0.4124], ["Sb", "2a", 0, 0, 0.2383], ["S", "2b", "1/3", "2/3", 0.7576], ["S", "6c", 0.0973, 0.2521, 0.5632], ["S", "6c", 0.1142, 0.5917, 0.2822]], "relaxed_in": "r²SCAN", "starting_structure": "a calculated one from the Materials Project"}, "values": {"filled_shells": {"La 5d": {"electrons_per_atom": 1.7, "centre_eV": null, "lower_mark_eV": null, "upper_mark_eV": -1.4}, "La 4f": {"electrons_per_atom": 0.2, "centre_eV": -1.87, "lower_mark_eV": -4.4, "upper_mark_eV": -0.9}, "Sb 5s": {"electrons_per_atom": 1.8, "centre_eV": -8.31, "lower_mark_eV": -14.2, "upper_mark_eV": -0.6}, "Sb 5p": {"electrons_per_atom": 2.4, "centre_eV": null, "lower_mark_eV": null, "upper_mark_eV": -1.8}, "S 3p": {"electrons_per_atom": 4.7, "centre_eV": -2.51, "lower_mark_eV": -4.6, "upper_mark_eV": -1.1}}, "shares_within_0.3_eV_of_the_valence_band_top_percent": {"S 3p": 61, "Sb 5s": 18, "Sb 5p": 11, "La 5d": 5, "La 4f": 2, "the rest": 3}, "shares_within_0.3_eV_of_the_conduction_band_bottom_percent": {"S 3p": 32, "Sb 5p": 24, "La 5d": 19, "La 4f": 10, "Sb 5s": 5, "the rest": 11}, "shares_of_the_highest_filled_state_percent": {"S 3p": 62, "Sb 5s": 18, "Sb 5p": 10, "La 5d": 6, "La 4f": 3, "the rest": 2}, "shares_of_the_lowest_empty_state_percent": {"La 5d": 31, "S 3p": 30, "Sb 5p": 19, "La 4f": 5, "Sb 5s": 4, "the rest": 11}}, "ground_state": {"method": "r²SCAN", "program": "our DFT code", "energy_above_hull_meV_per_atom": 96, "magnetic_order": "none"}, "notes_on_the_results": {"notes": ["Part of La 5d lies far down, among the s bands, which pull its lower mark down to −12.0 eV, and can pull its centre too, which comes out at −3.68 eV, so neither is given as a value.", "Part of Sb 5p lies far down, among the s bands, which pull its lower mark down to −13.1 eV, and can pull its centre too, which comes out at −5.59 eV, so neither is given as a value."]}, "run_times": {"this_property": ["Our DFT code, r²SCAN single point with density of states (24 atoms, 36 k-points, 441-point k-mesh for the density of states): 80 s on 16 vCPUs (AMD EPYC)."]}}